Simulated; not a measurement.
{"formula": "Ba2CdAsP", "space_group": "Cmc2_1", "property": "Bader charges", "method": {"name": "r²SCAN+rVV10, with Bader's analysis of the density", "program": "our DFT code", "known_error": "In our tests on over 100 crystals, our DFT code's and VASP's mean charges of an element differed by 0.01 e in the median, and by about 0.3 e at most, in perchlorates, where our DFT code's match a calculation with all the electrons."}, "notes": ["Sites are numbered by element in the order of the structure's list, and are given only where an element's atoms differ by 0.05 e or more.", "A Bader charge is not an oxidation state: in a salt it's usually smaller, and in an alloy it also counts how the atoms share the space.", "Our own script averages the atoms' charges, and gives any maximum of the density on a bond between two like atoms of a non-metal or metalloid to those atoms."], "caution": "The crystal's structure or ground state is in some doubt; see the notes after the results.", "structure": {"cell": {"a": 4.523, "b": 17.112, "c": 8.079}, "sites": [["Ba", "4a", 0, 0.0414, 0], ["Ba", "4a", 0, 0.2073, 0.3437], ["Cd", "4a", 0, 0.4043, 0.149], ["As", "4a", 0, 0.4391, 0.8019], ["P", "4a", 0, 0.1701, 0.7258]], "relaxed_in": "r²SCAN+rVV10", "starting_structure": "a calculated one, made by putting other elements into a structure from the Materials Project or the Crystallography Open Database and relaxing it with the learned potential PET-OMat"}, "values": {"mean_charges_e": {"Ba": 1.31, "Cd": 0.34, "As": -1.49, "P": -1.46}, "charges_of_unlike_sites_e": {"Ba1": 1.28, "Ba2": 1.33}, "mean_basin_volumes_Å3": {"Ba": 29.2, "Cd": 23.1, "As": 37.2, "P": 37.5}}, "ground_state": {"method": "r²SCAN+rVV10", "program": "our DFT code", "energy_above_hull_meV_per_atom": 0, "magnetic_order": "none"}, "notes_on_the_results": {"notes": ["The remaining notes are on the crystal's structure and ground state.", "At its size, the gap in r²SCAN+rVV10 is typically 20 to 40% too narrow, by our tests, and can be under half the real one."]}, "run_times": {"this_property": ["Our DFT code, r²SCAN+rVV10 single point with Bader charges (10 atoms, 144 k-points): 81 s on 4 vCPUs (Intel Xeon)."]}}